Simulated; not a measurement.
{"formula": "EuB5O7F3", "space_group": "Cmc2_1", "property": "refractive index and optical absorption", "method": {"name": "r²SCAN by independent particles, moved to HSE06's gap, without excitons, local fields, phonons or spin–orbit coupling", "program": "dft", "known_error": "We have no test on magnets, and in our tests on 54 other crystals with direct gaps over 1.2 eV, it missed the refractive index measured below the gap by 3% on average."}, "notes": ["The onsets share the error of HSE06's gap. In our tests on three rock-salt chalcogenides of divalent europium, HSE06's gap was 1 to 1.5 eV narrower than the measured one, and we have no test on its other compounds.", "The remaining notes are on the crystal's structure and ground state.", "r²SCAN can make the volume of a compound of divalent Eu 5% too small.", "r²SCAN puts europium's filled 4f states too high, so the real gap may be much wider than r²SCAN's.", "r²SCAN can choose the wrong magnetic order, or give one to a crystal that really has none."], "caution": "Some of these results are doubtful; see the notes after them.", "values": {"refractive_index_at_long_wavelengths": 1.53, "electronic_permittivity": 2.33, "refractive_index_at_589_nm": 1.54, "refractive_index_at_589_nm_by_polarisation": {"along a": 1.56, "along b": 1.5, "along c": 1.55}, "birefringence_at_long_wavelengths": 0.057, "birefringence_at_589_nm": 0.059, "abbe_number": 71, "onset_of_direct_absorption_at_1_per_μm_eV": 4.9, "onset_above_band_gap_eV": 0.9, "onset_of_direct_absorption_at_10_per_μm_eV": 5.05, "direct_absorption_at_589_nm_per_μm": 0, "efficiency_of_an_ideal_solar_cell_0.5_μm_thick_by_direct_absorption_percent": 0.0}, "structure": {"cell": {"a": 10.015, "b": 8.674, "c": 8.081}, "sites": [["Eu", "4a", 0, 0.2409, 0], ["B", "4a", 0, 0.1748, 0.3857], ["B", "8b", 0.135, 0.3573, 0.58], ["B", "8b", 0.2337, 0.2345, 0.3269], ["O", "4a", 0, 0.3104, 0.5041], ["O", "8b", 0.1146, 0.1753, 0.2783], ["O", "8b", 0.1497, 0.2875, 0.7417], ["O", "8b", 0.2429, 0.3163, 0.4706], ["F", "4a", 0, 0.0407, 0.4865], ["F", "8b", 0.132, 0.4796, 0.0959]], "relaxed_in": "r²SCAN", "starting_structure": "a guess, made by putting other elements into another crystal's structure, and relaxing or resizing it with learned potentials"}, "ground_state": {"method": "r²SCAN", "program": "dft", "energy_above_hull_meV_per_atom": 0, "magnetic_order": "ferromagnetic", "kind_of_order_is_decided_in_this_method": false}, "notes_on_the_results": {"notes": ["Every transition is moved up by 2.35 eV, which makes the least direct gap 4.01 eV, as in HSE06. That is also its band gap, to within 0.02 eV.", "The transition across r²SCAN's least direct gap, at Γ, is forbidden or nearly so: its Kane energy 2|p|²/m is under 0.01 eV. No transition at that point up to 3.0 eV higher has a mean Kane energy of 1 eV.", "Direct absorption that is under 1 per μm, but can still matter in a thick piece, begins at the least direct gap of 4.01 eV.", "The polarisations' onsets lie close together: their spread, from where one reaches 1 per μm to where all do, is 0.01 eV.", "Up to 11 eV, the mean ε₂, smoothed by 0.1 eV, has peaks of 0.54 at 5.1 eV and 0.51 at 6.3 eV.", "The shift exceeds the gap that it corrects, so the strength of the absorption near the edge is uncertain. Where that absorption is strong, the index is uncertain too, even at long wavelengths. In a magnet one shift for all transitions is crude, and those within an ion's own shell, which colour many such crystals, are missing. r²SCAN misplaces the f levels of Eu, so the transitions from or to them are unreliable.", "The remaining notes are on the crystal's structure and ground state.", "The magnetic order is undecided, since the lowest states are too close to rank with confidence.", "The gap depends on the order: in r²SCAN and on the same k-points, another state, with opposed spins and no net moment, has a gap that is 0.06 eV wider."]}, "run_times": {"this_property": ["HSE06 single point with band energies (32 atoms, 36 k-points, bands at 4 k-points, spin-polarised): 85 s on 16 vCPUs (Intel Xeon).", "r²SCAN single point with independent-particle optics (32 atoms, 128 k-points, 64-point k-mesh for the optics, 209 bands, k·p interpolation between the k-points, spin-polarised): 77 s on 16 vCPUs (AMD EPYC).", "r²SCAN single point with independent-particle optics (32 atoms, 128 k-points, 1 k-point for the optics, 67 empty bands, spin-polarised): 1.7 min on 16 vCPUs (Intel Xeon).", "Together these used 71 vCPU-minutes."]}}